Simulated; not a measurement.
{"film": "amorphous In–Zn oxide (In:Zn = 1:5)", "defect": "none", "method": "Plane-wave PAW DFT in VASP 6.6.1, with the potentials In_d, Ga_d_GW, Zn, O and H, at 450 eV, in a periodic amorphous cell of about 72 metal atoms, made self-consistent at the one k-point (¼, ¼, ¼). Each run begins with a rough one in PBEsol, which in a charged cell gives a BRMIX warning, as it starts from neutral atoms. Every run is a single point at a structure that r²SCAN relaxed in our DFT code, in a cell that a learned potential had quenched. The O K edge is the absorption of X-rays by one O's 1s electron, in the dipole approximation, as the mean of three polarisations. The cell is made self-consistent, without spin, with a whole 1s electron or half of one taken from that O and from the cell, in the meta-GGA r²SCAN or LAK. With that density held, the empty levels are found at four special k-points. A line's energy is its level, plus the cost in total energy of the whole hole in the same functional, plus one constant for each method, which puts crystalline ZnO's highest peak at 537.6 eV, the median of seven published spectra, which span 1.1 eV. Lines are Gaussians, 1 eV wide at half height, and there are no vibrations or excitations of a second electron. Everything is for 528 to 548 eV. The edge is where the cross-section first reaches 0.25 Mb, the mean energy is weighted by it, and a peak is a maximum that stands out by 3% of the highest. An initial-state shift is the depth of r²SCAN's 1s level with no hole, less the mean in the perfect cell. The O were drawn at random. In, Ga and Zn count as bonded to O within 2.65, 2.35 and 2.5 Å, and to H within 2.45, 2.2 and 2.25, and H to O within 1.3.", "film's_making": "The film is modelled by 6 cubic, periodic and stoichiometric cells of 150 atoms, with no surface and no hydrogen of their own. A learned potential cooled each from a melt, at 30 K/ps from 1,900 to 700 K, at no pressure. Most compositions were cooled more slowly, but those like this one then tend to crystallise. 2 more of this film's cells were dropped for beginning to crystallise. r²SCAN relaxed the cells to zero pressure, though a cube keeps a shear stress of about 1 GPa, and aged them: it put a vacancy (neutral, and +2) or a proton at each O, or a hydride beside each metal atom, relaxed, undid that and relaxed again, and kept any form that was over 0.04 eV lower with no O–O or metal–metal bond. A wider search can still find lower ones. A sputtered or ALD film isn't made so, and its structure may differ.", "known_errors": "At three sites in r²SCAN with a whole hole, a 3×3×3 mesh in place of the four k-points changed the cross-section by 1% on average, and moved the edge and peaks by at most 0.1 eV, though a faint peak can come or go. No larger cell was tried, and no second code has repeated a spectrum.", "lab_check": "Six measured peaks of crystalline β-Ga₂O₃, In₂O₃ and Mg(OH)₂ were compared with our nearest ones. On the scale that we had fixed beforehand, from the highest peaks of ZnO and MgO, r²SCAN's with a whole hole were 1.0 eV off on average, or 30% of the peaks' spacing, which misses our bar of 15%. That matched different peaks of MgO, so after seeing the spectra we set the scale here on ZnO alone. On it the miss is 0.5 eV (15%) with a whole hole in either functional, which is no fresh test. Half a hole does as well on the oxides, but gives no separate first peak in the hydroxide. The heights weren't checked, and we found no measured spectrum of a film like these or of a defect.", "series": "O K edges: perfect cells of amorphous In–Zn oxide (In:Zn = 1:5)", "cell": {"name": "cell 6", "atoms": "In12 Zn60 O78", "side_Å": 12.22, "film's_density_g/cm³": 5.92}, "atoms": [{"O": "atom 87", "neighbours_(and_how_many_O_each_metal_has)": "Zn at 1.92 Å (4 O), Zn at 2.01 Å (4 O), Zn at 2.07 Å (4 O), Zn at 2.12 Å (5 O)", "initial-state_shift_in_r²SCAN_eV": -0.01, "cross-section_in_Mb_at_every_0.5_eV_from_528_eV": {"r²SCAN, whole hole": "0.00 0.00 0.00 0.00 0.00 0.02 0.06 0.14 0.27 0.46 0.71 1.00 1.22 1.24 1.13 0.99 0.81 0.70 0.59 0.57 0.62 0.55 0.48 0.46 0.46 0.43 0.36 0.32 0.33 0.34 0.38 0.44 0.46 0.43 0.40 0.41 0.44 0.46 0.48 0.50 0.47"}, "peaks_in_eV_(and_Mb)": {"r²SCAN, whole hole": "534.2 (1.26), 538.0 (0.62), 543.9 (0.47)", "r²SCAN, half a hole": "535.1 (1.31), 537.6 (0.82), 543.5 (0.52), 547.1 (0.55)", "LAK, whole hole": "534.2 (1.23), 538.0 (0.59), 543.9 (0.45)"}, "edge_eV": {"r²SCAN, whole hole": 531.94, "r²SCAN, half a hole": 531.78, "LAK, whole hole": 531.85}, "mean_energy_eV": {"r²SCAN, whole hole": 538.58, "r²SCAN, half a hole": 538.68, "LAK, whole hole": 538.53}}, {"O": "atom 132", "neighbours_(and_how_many_O_each_metal_has)": "Zn at 1.97 Å (4 O), In at 2.07 Å (5 O), Zn at 2.08 Å (5 O)", "initial-state_shift_in_r²SCAN_eV": -0.37, "cross-section_in_Mb_at_every_0.5_eV_from_528_eV": {"r²SCAN, whole hole": "0.00 0.00 0.00 0.01 0.04 0.11 0.21 0.35 0.51 0.66 0.80 0.92 0.88 0.76 0.71 0.73 0.72 0.64 0.59 0.68 0.78 0.73 0.66 0.67 0.62 0.53 0.49 0.45 0.39 0.34 0.32 0.29 0.24 0.23 0.26 0.30 0.34 0.36 0.34 0.32 0.33"}, "peaks_in_eV_(and_Mb)": {"r²SCAN, whole hole": "533.6 (0.93), 538.0 (0.78), 546.4 (0.36)", "r²SCAN, half a hole": "533.5 (0.92), 535.5 (0.89), 537.8 (0.92), 539.3 (0.86), 546.0 (0.40)", "LAK, whole hole": "533.6 (0.91), 538.0 (0.74), 546.4 (0.35)"}, "edge_eV": {"r²SCAN, whole hole": 531.17, "r²SCAN, half a hole": 530.92, "LAK, whole hole": 531.12}, "mean_energy_eV": {"r²SCAN, whole hole": 538.07, "r²SCAN, half a hole": 538.16, "LAK, whole hole": 538.07}}, {"O": "atom 129", "neighbours_(and_how_many_O_each_metal_has)": "Zn at 1.94 Å (4 O), Zn at 1.94 Å (4 O), In at 2.06 Å (5 O)", "initial-state_shift_in_r²SCAN_eV": -0.25, "cross-section_in_Mb_at_every_0.5_eV_from_528_eV": {"r²SCAN, whole hole": "0.00 0.00 0.00 0.00 0.01 0.03 0.08 0.18 0.35 0.53 0.65 0.71 0.78 0.89 0.96 1.00 1.02 1.00 0.90 0.76 0.66 0.60 0.52 0.51 0.53 0.50 0.44 0.35 0.31 0.32 0.31 0.30 0.31 0.29 0.29 0.31 0.31 0.31 0.30 0.33 0.37"}, "peaks_in_eV_(and_Mb)": {"r²SCAN, whole hole": "536.0 (1.02)", "r²SCAN, half a hole": "536.3 (1.18)", "LAK, whole hole": "535.8 (1.00)"}, "edge_eV": {"r²SCAN, whole hole": 531.72, "r²SCAN, half a hole": 531.48, "LAK, whole hole": 531.66}, "mean_energy_eV": {"r²SCAN, whole hole": 538.2, "r²SCAN, half a hole": 538.39, "LAK, whole hole": 538.16}}, {"O": "atom 121", "neighbours_(and_how_many_O_each_metal_has)": "Zn at 1.91 Å (4 O), Zn at 1.93 Å (4 O), In at 2.02 Å (5 O)", "initial-state_shift_in_r²SCAN_eV": -0.61, "cross-section_in_Mb_at_every_0.5_eV_from_528_eV": {"r²SCAN, whole hole": "0.00 0.00 0.00 0.01 0.03 0.09 0.18 0.30 0.47 0.62 0.66 0.71 0.75 0.71 0.67 0.61 0.53 0.55 0.70 0.76 0.68 0.65 0.68 0.66 0.62 0.60 0.60 0.54 0.44 0.41 0.39 0.38 0.37 0.35 0.38 0.40 0.41 0.42 0.42 0.42 0.39"}, "peaks_in_eV_(and_Mb)": {"r²SCAN, whole hole": "533.9 (0.75), 537.4 (0.77), 539.1 (0.68), 546.5 (0.42)", "r²SCAN, half a hole": "533.8 (0.79), 537.2 (0.79), 540.4 (0.82), 546.8 (0.49)", "LAK, whole hole": "533.8 (0.73), 537.4 (0.75), 539.2 (0.65), 546.5 (0.42)"}, "edge_eV": {"r²SCAN, whole hole": 531.33, "r²SCAN, half a hole": 531.04, "LAK, whole hole": 531.3}, "mean_energy_eV": {"r²SCAN, whole hole": 538.77, "r²SCAN, half a hole": 538.86, "LAK, whole hole": 538.73}}, {"O": "atom 81", "neighbours_(and_how_many_O_each_metal_has)": "Zn at 1.88 Å (3 O), Zn at 2.03 Å (4 O), Zn at 2.03 Å (5 O), In at 2.15 Å (6 O)", "initial-state_shift_in_r²SCAN_eV": -0.09, "cross-section_in_Mb_at_every_0.5_eV_from_528_eV": {"r²SCAN, whole hole": "0.00 0.00 0.00 0.00 0.00 0.02 0.06 0.17 0.36 0.57 0.72 0.78 0.80 0.82 0.76 0.72 0.71 0.69 0.67 0.72 0.80 0.79 0.75 0.69 0.58 0.48 0.44 0.47 0.48 0.50 0.54 0.54 0.50 0.46 0.44 0.42 0.42 0.39 0.34 0.31 0.29"}, "peaks_in_eV_(and_Mb)": {"r²SCAN, whole hole": "534.4 (0.82), 538.1 (0.80), 543.2 (0.55)", "r²SCAN, half a hole": "534.1 (0.86), 537.9 (0.91), 542.9 (0.67)", "LAK, whole hole": "534.4 (0.80), 538.1 (0.78), 543.2 (0.53)"}, "edge_eV": {"r²SCAN, whole hole": 531.74, "r²SCAN, half a hole": 531.6, "LAK, whole hole": 531.66}, "mean_energy_eV": {"r²SCAN, whole hole": 538.84, "r²SCAN, half a hole": 539.04, "LAK, whole hole": 538.81}}, {"O": "atom 115", "neighbours_(and_how_many_O_each_metal_has)": "Zn at 1.96 Å (5 O), Zn at 2.00 Å (4 O), In at 2.10 Å (5 O), In at 2.35 Å (6 O)", "initial-state_shift_in_r²SCAN_eV": -0.21, "cross-section_in_Mb_at_every_0.5_eV_from_528_eV": {"r²SCAN, whole hole": "0.00 0.00 0.00 0.00 0.01 0.03 0.11 0.31 0.57 0.79 0.91 0.86 0.76 0.70 0.62 0.56 0.50 0.47 0.51 0.54 0.59 0.64 0.65 0.66 0.63 0.59 0.58 0.58 0.58 0.60 0.60 0.61 0.57 0.50 0.45 0.40 0.35 0.33 0.33 0.35 0.37"}, "peaks_in_eV_(and_Mb)": {"r²SCAN, whole hole": "533.0 (0.91), 539.4 (0.66), 543.5 (0.61)", "r²SCAN, half a hole": "533.0 (0.94), 539.0 (0.76), 543.3 (0.79)", "LAK, whole hole": "533.0 (0.89), 539.3 (0.64), 543.5 (0.60)"}, "edge_eV": {"r²SCAN, whole hole": 531.38, "r²SCAN, half a hole": 531.12, "LAK, whole hole": 531.31}, "mean_energy_eV": {"r²SCAN, whole hole": 538.84, "r²SCAN, half a hole": 538.94, "LAK, whole hole": 538.81}}, {"O": "atom 110", "neighbours_(and_how_many_O_each_metal_has)": "Zn at 2.00 Å (5 O), Zn at 2.01 Å (4 O), In at 2.03 Å (4 O), Zn at 2.08 Å (4 O)", "initial-state_shift_in_r²SCAN_eV": 0.07, "cross-section_in_Mb_at_every_0.5_eV_from_528_eV": {"r²SCAN, whole hole": "0.00 0.00 0.00 0.00 0.01 0.05 0.14 0.28 0.43 0.54 0.66 0.80 0.87 0.88 0.83 0.72 0.62 0.60 0.58 0.59 0.71 0.78 0.72 0.61 0.54 0.56 0.52 0.46 0.48 0.49 0.46 0.44 0.46 0.47 0.49 0.45 0.39 0.38 0.36 0.33 0.33"}, "peaks_in_eV_(and_Mb)": {"r²SCAN, whole hole": "534.3 (0.88), 538.5 (0.78), 542.3 (0.49), 545.0 (0.49)", "r²SCAN, half a hole": "534.4 (0.95), 538.3 (0.89), 544.6 (0.59)", "LAK, whole hole": "534.0 (0.87), 538.5 (0.74), 542.3 (0.48), 545.0 (0.49)"}, "edge_eV": {"r²SCAN, whole hole": 531.41, "r²SCAN, half a hole": 531.24, "LAK, whole hole": 531.32}, "mean_energy_eV": {"r²SCAN, whole hole": 538.75, "r²SCAN, half a hole": 538.87, "LAK, whole hole": 538.72}}, {"O": "atom 108", "neighbours_(and_how_many_O_each_metal_has)": "Zn at 1.89 Å (3 O), Zn at 1.95 Å (4 O), Zn at 2.10 Å (5 O), In at 2.19 Å (5 O)", "initial-state_shift_in_r²SCAN_eV": 0.04, "cross-section_in_Mb_at_every_0.5_eV_from_528_eV": {"r²SCAN, whole hole": "0.00 0.00 0.00 0.00 0.00 0.01 0.04 0.14 0.31 0.55 0.79 0.89 0.83 0.84 0.90 0.82 0.66 0.60 0.69 0.76 0.71 0.63 0.64 0.64 0.62 0.66 0.68 0.65 0.57 0.48 0.43 0.41 0.38 0.33 0.29 0.28 0.30 0.33 0.34 0.34 0.34"}, "peaks_in_eV_(and_Mb)": {"r²SCAN, whole hole": "533.5 (0.89), 535.0 (0.90), 537.5 (0.76), 540.9 (0.68)", "r²SCAN, half a hole": "534.8 (0.97), 537.1 (0.86), 538.8 (0.80), 541.0 (0.86)", "LAK, whole hole": "533.4 (0.88), 534.9 (0.87), 537.5 (0.74), 540.9 (0.64)"}, "edge_eV": {"r²SCAN, whole hole": 531.85, "r²SCAN, half a hole": 531.65, "LAK, whole hole": 531.77}, "mean_energy_eV": {"r²SCAN, whole hole": 538.62, "r²SCAN, half a hole": 538.82, "LAK, whole hole": 538.57}}], "mean_spectrum_of_those_atoms": {"cross-section_in_Mb_at_every_0.5_eV_from_528_eV": {"r²SCAN, whole hole": "0.00 0.00 0.00 0.00 0.01 0.04 0.11 0.23 0.41 0.59 0.74 0.83 0.86 0.86 0.82 0.77 0.70 0.66 0.65 0.67 0.69 0.67 0.64 0.61 0.58 0.54 0.51 0.48 0.45 0.44 0.43 0.43 0.41 0.38 0.38 0.37 0.37 0.37 0.36 0.36 0.36", "r²SCAN, half a hole": "0.00 0.00 0.00 0.01 0.04 0.09 0.17 0.30 0.46 0.61 0.74 0.82 0.88 0.91 0.90 0.86 0.81 0.78 0.79 0.82 0.83 0.80 0.78 0.76 0.72 0.69 0.64 0.59 0.56 0.54 0.53 0.52 0.48 0.46 0.45 0.44 0.44 0.43 0.42 0.41 0.40", "LAK, whole hole": "0.00 0.00 0.00 0.00 0.02 0.05 0.12 0.25 0.43 0.59 0.73 0.83 0.85 0.83 0.80 0.74 0.67 0.63 0.62 0.64 0.66 0.64 0.61 0.59 0.55 0.52 0.49 0.46 0.43 0.42 0.41 0.41 0.40 0.38 0.37 0.37 0.37 0.37 0.36 0.36 0.36"}, "peaks_in_eV_(and_Mb)": {"r²SCAN, whole hole": "534.1 (0.86), 538.0 (0.69)", "r²SCAN, half a hole": "534.6 (0.91), 537.8 (0.83)", "LAK, whole hole": "533.9 (0.85), 538.0 (0.66)"}, "edge_eV": {"r²SCAN, whole hole": 531.56, "r²SCAN, half a hole": 531.32, "LAK, whole hole": 531.49}, "mean_energy_eV": {"r²SCAN, whole hole": 538.59, "r²SCAN, half a hole": 538.72, "LAK, whole hole": 538.55}}, "run_times": ["r²SCAN ground state, with core levels and field gradients, in VASP (150 atoms): 516 s on 16 vCPUs (AMD EPYC).", "r²SCAN single point with a core hole, and its absorption at that density, in VASP, 8 runs (150 atoms): 638 to 2,236 s each on 16 vCPUs (AMD EPYC, Intel Xeon).", "r²SCAN single point with half a core hole, and its absorption at that density, in VASP, 8 runs (150 atoms): 885 to 2,907 s each on 16 vCPUs (AMD EPYC, Intel Xeon).", "LAK single point with a core hole, and its absorption at that density, in VASP, 8 runs (150 atoms): 895 to 1,980 s each on 16 vCPUs (AMD EPYC, Intel Xeon).", "LAK ground state, with core levels and field gradients, in VASP (150 atoms): 394 s on 16 vCPUs (AMD EPYC)."]}